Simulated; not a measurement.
{"material": "amorphous Si₁O₁.₇₁N₀.₁₉ on 4H-SiC", "family": "amorphous insulators on GaN and silicon carbide", "design": {"channel": "4H-SiC", "host": "Si", "guest": "Si", "share": 0.5, "nitrogen": 0.1}, "what": "one periodic stack of amorphous Si₁O₁.₇₁N₀.₁₉ and 4H-SiC(0001), with two interfaces", "formula": "C120H24N8O76Si158", "method": "Quenched from the melt with the learned potential PET-MAD, and partly relaxed in r²SCAN with the channel's inner planes held. The barriers use this stack's line-up, HSE06 edges for the channel, and dielectric-dependent PBE0 edges for the vibrating glass. The channel is two mirrored halves, whose backs are capped with hydrogen and face each other across a gap.", "check_against_measurements": {"summary": "Barriers for holes were compared with 18 photoemission values from three groups, mostly of simple oxides on GaN. A change of insulator within one group's values was 0.63 eV off, against 1.03 eV for predicting no change, but among the metal oxides alone it was hardly better than predicting no change. Barriers for electrons failed the same check (1.6 eV off, no better than no change), and oxynitrides, the interface's own dipole and the other properties are unchecked.", "properties": {"barrier for holes": {"bar": "missed, with an error in a change of 0.63 eV, where 0.5 was allowed and predicting no change gives 1.03", "least_change_taken_as_resolved": "0.65 eV"}}, "failed": {"barrier for electrons": "an error in a change of 1.63 eV, against a bar of 0.50 and 1.60 for predicting no change"}}, "known_limit": "Against 12 measured cases on GaN and SiC, ten of this method's conduction edges were within about 0.8 eV, as often high as low. MgO's was about 3 eV too low, and that of an oxide of Al and Ti 1.5 eV too high. So a change in the barrier for electrons between insulators was no better than predicting none.", "caveats": ["By our own rule, a cell is partly crystallised if its cations' strongest Bragg peak is over half a perfect crystal's. Glassy ones have 0.15 to 0.4 of it, and some lie between.", "The hybrid's gaps of these glasses can miss those of real films by about 2 eV either way. Silica's is 9.9 eV against a measured 8.9 (Afanas'ev and Stesmans, 2000), and MgO's barriers on GaN are 2.3 eV for holes and 0.1 for electrons, against a measured 1.2 and 2.8 (Supardan and colleagues, 2019)."], "against_photoemission": "This very pair wasn't compared. In the check's SiO₂ on 4H-SiC, the insulator's conduction edge over the channel's valence edge is 0.13 eV above one group's measured value, and the barrier for holes is 0.88 eV above one group's measured value. Nitrogen moves the valence edge, and this design may miss by another amount.", "quench_ps": 13.8, "partly_crystallised": false, "strongest_bragg_peak_of_the_cations": 0.236, "barriers_ev": {"electrons": 2.99, "holes": 2.419}, "r2scan_gap_at_one_k_point_ev": 0.067, "largest_force_left_ev_angstrom": 0.039, "structure_from_learned_potential": {"lattice_angstrom": [[9.228, 5.328, 0.0], [-9.228, 5.328, 0.0], [0.0, 0.0, 46.292]], "sites_fractional": [["Si", 0.0013, 0.5, 0.5922], ["Si", 0.1688, 0.8327, 0.5906], ["Si", 0.0066, 0.006, 0.5917], ["Si", 0.177, 0.3406, 0.5914], ["Si", 0.3394, 0.6657, 0.5932], ["Si", 0.333, 0.1684, 0.5933], ["Si", 0.5062, 0.5058, 0.5894], ["Si", 0.6769, 0.8423, 0.5936], ["Si", 0.5012, 0.0012, 0.5949], ["Si", 0.674, 0.3494, 0.5933], ["Si", 0.8381, 0.6731, 0.5895], ["Si", 0.8385, 0.1749, 0.5923], ["C", 0.1708, 0.6652, 0.5793], ["C", 0.3369, 0.003, 0.5796], ["C", 0.1712, 0.1716, 0.5782], ["C", 0.3387, 0.5045, 0.5768], ["C", 0.5048, 0.8367, 0.5806], ["C", 0.502, 0.3344, 0.5793], ["C", 0.6715, 0.6745, 0.5778], ["C", 0.8392, 0.0075, 0.5791], ["C", 0.6679, 0.1728, 0.581], ["C", 0.8397, 0.5055, 0.5774], ["C", 0.005, 0.8393, 0.5776], ["C", 0.0064, 0.3373, 0.5788], ["Si", 0.1673, 0.6657, 0.5378], ["Si", 0.3345, 0.001, 0.5381], ["Si", 0.1675, 0.1676, 0.5375], ["Si", 0.3338, 0.5008, 0.5369], ["Si", 0.5008, 0.8338, 0.5385], ["Si", 0.5, 0.3327, 0.5378], ["Si", 0.6672, 0.6686, 0.5372], ["Si", 0.8342, 0.0013, 0.5379], ["Si", 0.6661, 0.1676, 0.5386], ["Si", 0.8344, 0.5004, 0.5371], ["Si", 0.0009, 0.8346, 0.5371], ["Si", 0.0011, 0.334, 0.5376], ["C", 0.1667, 0.5, 0.5241], ["C", 0.3333, 0.8333, 0.5241], ["C", 0.1667, 1.0, 0.5241], ["C", 0.3333, 0.3333, 0.5241], ["C", 0.5, 0.6667, 0.5241], ["C", 0.5, 0.1667, 0.5241], ["C", 0.6667, 0.5, 0.5241], ["C", 0.8333, 0.8333, 0.5241], ["C", 0.6667, 1.0, 0.5241], ["C", 0.8333, 0.3333, 0.5241], ["C", 0.0, 0.6667, 0.5241], ["C", 0.0, 0.1667, 0.5241], ["Si", 0.1667, 0.5, 0.4832], ["Si", 0.3333, 0.8333, 0.4832], ["Si", 0.1667, 1.0, 0.4832], ["Si", 0.3333, 0.3333, 0.4832], ["Si", 0.5, 0.6667, 0.4832], ["Si", 0.5, 0.1667, 0.4832], ["Si", 0.6667, 0.5, 0.4832], ["Si", 0.8333, 0.8333, 0.4832], ["Si", 0.6667, 1.0, 0.4832], ["Si", 0.8333, 0.3333, 0.4832], ["Si", 0.0, 0.6667, 0.4832], ["Si", 0.0, 0.1667, 0.4832], ["C", 0.1667, 0.6667, 0.4696], ["C", 0.3333, 0.0, 0.4696], ["C", 0.1667, 0.1667, 0.4696], ["C", 0.3333, 0.5, 0.4696], ["C", 0.5, 0.8333, 0.4696], ["C", 0.5, 0.3333, 0.4696], ["C", 0.6667, 0.6667, 0.4696], ["C", 0.8333, 0.0, 0.4696], ["C", 0.6667, 0.1667, 0.4696], ["C", 0.8333, 0.5, 0.4696], ["C", 0.0, 0.8333, 0.4696], ["C", 0.0, 0.3333, 0.4696], ["Si", 0.1667, 0.6667, 0.4288], ["Si", 0.3333, 0.0, 0.4288], ["Si", 0.1667, 0.1667, 0.4288], ["Si", 0.3333, 0.5, 0.4288], ["Si", 0.5, 0.8333, 0.4288], ["Si", 0.5, 0.3333, 0.4288], ["Si", 0.6667, 0.6667, 0.4288], ["Si", 0.8333, 0.0, 0.4288], ["Si", 0.6667, 0.1667, 0.4288], ["Si", 0.8333, 0.5, 0.4288], ["Si", 0.0, 0.8333, 0.4288], ["Si", 0.0, 0.3333, 0.4288], ["C", 1.0, 0.5, 0.4153], ["C", 0.1667, 0.8333, 0.4153], ["C", 0.0, 0.0, 0.4153], ["C", 0.1667, 0.3333, 0.4153], ["C", 0.3333, 0.6667, 0.4153], ["C", 0.3333, 0.1667, 0.4153], ["C", 0.5, 0.5, 0.4153], ["C", 0.6667, 0.8333, 0.4153], ["C", 0.5, 1.0, 0.4153], ["C", 0.6667, 0.3333, 0.4153], ["C", 0.8333, 0.6667, 0.4153], ["C", 0.8333, 0.1667, 0.4153], ["Si", 1.0, 0.5, 0.3744], ["Si", 0.1667, 0.8333, 0.3744], ["Si", 0.0, 0.0, 0.3744], ["Si", 0.1667, 0.3333, 0.3744], ["Si", 0.3333, 0.6667, 0.3744], ["Si", 0.3333, 0.1667, 0.3744], ["Si", 0.5, 0.5, 0.3744], ["Si", 0.6667, 0.8333, 0.3744], ["Si", 0.5, 1.0, 0.3744], ["Si", 0.6667, 0.3333, 0.3744], ["Si", 0.8333, 0.6667, 0.3744], ["Si", 0.8333, 0.1667, 0.3744], ["C", 0.1667, 0.6667, 0.3608], ["C", 0.3333, 0.0, 0.3608], ["C", 0.1667, 0.1667, 0.3608], ["C", 0.3333, 0.5, 0.3608], ["C", 0.5, 0.8333, 0.3608], ["C", 0.5, 0.3333, 0.3608], ["C", 0.6667, 0.6667, 0.3608], ["C", 0.8333, 0.0, 0.3608], ["C", 0.6667, 0.1667, 0.3608], ["C", 0.8333, 0.5, 0.3608], ["C", 0.0, 0.8333, 0.3608], ["C", 0.0, 0.3333, 0.3608], ["H", 0.1667, 0.6667, 0.3377], ["H", 0.3333, 0.0, 0.3377], ["H", 0.1667, 0.1667, 0.3377], ["H", 0.3333, 0.5, 0.3377], ["H", 0.5, 0.8333, 0.3377], ["H", 0.5, 0.3333, 0.3377], ["H", 0.6667, 0.6667, 0.3377], ["H", 0.8333, 0.0, 0.3377], ["H", 0.6667, 0.1667, 0.3377], ["H", 0.8333, 0.5, 0.3377], ["H", 0.0, 0.8333, 0.3377], ["H", 0.0, 0.3333, 0.3377], ["Si", 0.9963, 0.507, 0.9996], ["Si", 0.1615, 0.8345, 0.0025], ["Si", 0.9819, 0.9912, 0.996], ["Si", 0.1662, 0.3383, 0.9978], ["Si", 0.3229, 0.6613, 0.9994], ["Si", 0.3344, 0.1742, 0.9992], ["Si", 0.4959, 0.4968, 0.0018], ["Si", 0.6629, 0.8316, 0.0005], ["Si", 0.4966, 0.0003, 0.0074], ["Si", 0.6592, 0.3354, 0.0024], ["Si", 0.83, 0.6665, 0.0013], ["Si", 0.8289, 0.1709, 0.001], ["C", 0.1635, 0.6682, 0.0145], ["C", 0.3306, 0.0029, 0.0131], ["C", 0.157, 0.1637, 0.0097], ["C", 0.3302, 0.5007, 0.0137], ["C", 0.4936, 0.8302, 0.0124], ["C", 0.4968, 0.3353, 0.0169], ["C", 0.6634, 0.6661, 0.0137], ["C", 0.8272, 0.0017, 0.0131], ["C", 0.6621, 0.1679, 0.0147], ["C", 0.8294, 0.4995, 0.0142], ["C", 0.9947, 0.836, 0.0141], ["C", 0.9993, 0.3385, 0.012], ["Si", 0.1657, 0.6659, 0.0548], ["Si", 0.3327, 0.0013, 0.0552], ["Si", 0.1647, 0.166, 0.0529], ["Si", 0.3322, 0.4994, 0.0544], ["Si", 0.4988, 0.8319, 0.0549], ["Si", 0.4992, 0.3338, 0.0559], ["Si", 0.6665, 0.6662, 0.0546], ["Si", 0.8335, 0.0004, 0.0541], ["Si", 0.6663, 0.1672, 0.0557], ["Si", 0.8329, 0.5003, 0.0548], ["Si", 0.9986, 0.8344, 0.0546], ["Si", 0.0009, 0.3348, 0.0538], ["C", 0.1667, 0.5, 0.0679], ["C", 0.3333, 0.8333, 0.0679], ["C", 0.1667, 1.0, 0.0679], ["C", 0.3333, 0.3333, 0.0679], ["C", 0.5, 0.6667, 0.0679], ["C", 0.5, 0.1667, 0.0679], ["C", 0.6667, 0.5, 0.0679], ["C", 0.8333, 0.8333, 0.0679], ["C", 0.6667, 1.0, 0.0679], ["C", 0.8333, 0.3333, 0.0679], ["C", 0.0, 0.6667, 0.0679], ["C", 0.0, 0.1667, 0.0679], ["Si", 0.1667, 0.5, 0.1088], ["Si", 0.3333, 0.8333, 0.1088], ["Si", 0.1667, 1.0, 0.1088], ["Si", 0.3333, 0.3333, 0.1088], ["Si", 0.5, 0.6667, 0.1088], ["Si", 0.5, 0.1667, 0.1088], ["Si", 0.6667, 0.5, 0.1088], ["Si", 0.8333, 0.8333, 0.1088], ["Si", 0.6667, 1.0, 0.1088], ["Si", 0.8333, 0.3333, 0.1088], ["Si", 0.0, 0.6667, 0.1088], ["Si", 0.0, 0.1667, 0.1088], ["C", 0.1667, 0.6667, 0.1224], ["C", 0.3333, 0.0, 0.1224], ["C", 0.1667, 0.1667, 0.1224], ["C", 0.3333, 0.5, 0.1224], ["C", 0.5, 0.8333, 0.1224], ["C", 0.5, 0.3333, 0.1224], ["C", 0.6667, 0.6667, 0.1224], ["C", 0.8333, 0.0, 0.1224], ["C", 0.6667, 0.1667, 0.1224], ["C", 0.8333, 0.5, 0.1224], ["C", 0.0, 0.8333, 0.1224], ["C", 0.0, 0.3333, 0.1224], ["Si", 0.1667, 0.6667, 0.1632], ["Si", 0.3333, 0.0, 0.1632], ["Si", 0.1667, 0.1667, 0.1632], ["Si", 0.3333, 0.5, 0.1632], ["Si", 0.5, 0.8333, 0.1632], ["Si", 0.5, 0.3333, 0.1632], ["Si", 0.6667, 0.6667, 0.1632], ["Si", 0.8333, 0.0, 0.1632], ["Si", 0.6667, 0.1667, 0.1632], ["Si", 0.8333, 0.5, 0.1632], ["Si", 0.0, 0.8333, 0.1632], ["Si", 0.0, 0.3333, 0.1632], ["C", 1.0, 0.5, 0.1767], ["C", 0.1667, 0.8333, 0.1767], ["C", 0.0, 0.0, 0.1767], ["C", 0.1667, 0.3333, 0.1767], ["C", 0.3333, 0.6667, 0.1767], ["C", 0.3333, 0.1667, 0.1767], ["C", 0.5, 0.5, 0.1767], ["C", 0.6667, 0.8333, 0.1767], ["C", 0.5, 1.0, 0.1767], ["C", 0.6667, 0.3333, 0.1767], ["C", 0.8333, 0.6667, 0.1767], ["C", 0.8333, 0.1667, 0.1767], ["Si", 1.0, 0.5, 0.2176], ["Si", 0.1667, 0.8333, 0.2176], ["Si", 0.0, 0.0, 0.2176], ["Si", 0.1667, 0.3333, 0.2176], ["Si", 0.3333, 0.6667, 0.2176], ["Si", 0.3333, 0.1667, 0.2176], ["Si", 0.5, 0.5, 0.2176], ["Si", 0.6667, 0.8333, 0.2176], ["Si", 0.5, 1.0, 0.2176], ["Si", 0.6667, 0.3333, 0.2176], ["Si", 0.8333, 0.6667, 0.2176], ["Si", 0.8333, 0.1667, 0.2176], ["C", 0.1667, 0.6667, 0.2312], ["C", 0.3333, 0.0, 0.2312], ["C", 0.1667, 0.1667, 0.2312], ["C", 0.3333, 0.5, 0.2312], ["C", 0.5, 0.8333, 0.2312], ["C", 0.5, 0.3333, 0.2312], ["C", 0.6667, 0.6667, 0.2312], ["C", 0.8333, 0.0, 0.2312], ["C", 0.6667, 0.1667, 0.2312], ["C", 0.8333, 0.5, 0.2312], ["C", 0.0, 0.8333, 0.2312], ["C", 0.0, 0.3333, 0.2312], ["H", 0.1667, 0.6667, 0.2543], ["H", 0.3333, 0.0, 0.2543], ["H", 0.1667, 0.1667, 0.2543], ["H", 0.3333, 0.5, 0.2543], ["H", 0.5, 0.8333, 0.2543], ["H", 0.5, 0.3333, 0.2543], ["H", 0.6667, 0.6667, 0.2543], ["H", 0.8333, 0.0, 0.2543], ["H", 0.6667, 0.1667, 0.2543], ["H", 0.8333, 0.5, 0.2543], ["H", 0.0, 0.8333, 0.2543], ["H", 0.0, 0.3333, 0.2543], ["Si", 0.5956, 0.9644, 0.8396], ["N", 0.9746, 0.6707, 0.6683], ["O", 0.5133, 0.3106, 0.6887], ["Si", 0.5112, 0.8161, 0.7843], ["Si", 0.4299, 0.5843, 0.8316], ["Si", 0.9728, 0.8134, 0.8337], ["O", 0.657, 0.8177, 0.9659], ["O", 0.4027, 0.4856, 0.6734], ["O", 0.1551, 0.2881, 0.7686], ["O", 0.4455, 0.4406, 0.7735], ["Si", 0.9845, 0.4095, 0.8974], ["N", 0.662, 0.7404, 0.9121], ["O", 0.9935, 0.3598, 0.8648], ["O", 0.1407, 0.9403, 0.8314], ["O", 0.7588, 0.0106, 0.9262], ["O", 0.4303, 0.9038, 0.8506], ["O", 0.3133, 0.9775, 0.7923], ["Si", 0.6826, 0.2831, 0.7556], ["O", 0.0228, 0.344, 0.6731], ["N", 0.693, 0.1456, 0.8501], ["Si", 0.8052, 0.5495, 0.6478], ["Si", 0.384, 0.9978, 0.7607], ["O", 0.0223, 0.014, 0.6271], ["Si", 0.7992, 0.1072, 0.7908], ["O", 0.63, 0.3276, 0.9676], ["O", 0.5335, 0.082, 0.6841], ["Si", 0.4664, 0.3011, 0.9593], ["Si", 0.8132, 0.9214, 0.8676], ["O", 0.7595, 0.2135, 0.774], ["N", 0.7148, 0.5674, 0.6778], ["Si", 0.1615, 0.0807, 0.649], ["O", 0.8832, 0.0602, 0.7687], ["O", 0.8348, 0.6753, 0.6243], ["Si", 0.7072, 0.5444, 0.8271], ["O", 0.4938, 0.9891, 0.6305], ["Si", 0.4703, 0.9355, 0.6643], ["O", 0.9032, 0.0951, 0.8713], ["O", 0.485, 0.4613, 0.9669], ["O", 0.0136, 0.189, 0.7201], ["O", 0.4384, 0.8011, 0.9035], ["O", 0.19, 0.7382, 0.8791], ["Si", 0.5578, 0.5823, 0.7544], ["Si", 0.2517, 0.5069, 0.9409], ["O", 0.3001, 0.8204, 0.6719], ["O", 0.9319, 0.958, 0.9611], ["O", 0.5812, 0.267, 0.8844], ["O", 0.9611, 0.8001, 0.7162], ["Si", 0.8714, 0.728, 0.6868], ["O", 0.0128, 0.7375, 0.7645], ["N", 0.8734, 0.6587, 0.8125], ["O", 0.4252, 0.7125, 0.812], ["O", 0.1497, 0.8283, 0.9676], ["O", 0.8515, 0.6734, 0.966], ["Si", 0.5978, 0.2367, 0.8507], ["Si", 0.2915, 0.3441, 0.7905], ["O", 0.5322, 0.7154, 0.7613], ["Si", 0.5386, 0.4759, 0.6888], ["O", 0.0837, 0.019, 0.7525], ["O", 0.7092, 0.2921, 0.7215], ["O", 0.2523, 0.9305, 0.7372], ["Si", 0.6302, 0.2534, 0.6899], ["Si", 0.0283, 0.6923, 0.8888], ["O", 0.5357, 0.5319, 0.7214], ["O", 0.9787, 0.4791, 0.6285], ["O", 0.1287, 0.481, 0.9172], ["Si", 0.735, 0.9122, 0.6624], ["O", 0.8399, 0.0768, 0.6747], ["Si", 0.4887, 0.1545, 0.9094], ["O", 0.7057, 0.8662, 0.6285], ["Si", 0.7506, 0.1502, 0.9344], ["Si", 0.2914, 0.0683, 0.8169], ["O", 0.4217, 0.2385, 0.9273], ["Si", 0.1477, 0.8045, 0.6594], ["Si", 0.0369, 0.1416, 0.7517], ["O", 0.025, 0.7515, 0.9207], ["O", 0.3461, 0.6399, 0.629], ["O", 0.5862, 0.1181, 0.9313], ["O", 0.7287, 0.6581, 0.7631], ["O", 0.8461, 0.1974, 0.6275], ["O", 0.7658, 0.4481, 0.7696], ["O", 0.1602, 0.9573, 0.6695], ["N", 0.7998, 0.8337, 0.9015], ["O", 0.183, 0.3632, 0.9624], ["O", 0.6948, 0.4011, 0.6276], ["Si", 0.4793, 0.6739, 0.8974], ["O", 0.2727, 0.197, 0.8045], ["O", 0.3092, 0.1586, 0.6291], ["Si", 0.0043, 0.6941, 0.9529], ["O", 0.9538, 0.7428, 0.8656], ["O", 0.3627, 0.0004, 0.8975], ["O", 0.1362, 0.1764, 0.6728], ["O", 0.3935, 0.548, 0.9217], ["O", 0.1665, 0.8172, 0.625], ["O", 0.7772, 0.3331, 0.6694], ["Si", 0.0795, 0.8732, 0.7413], ["Si", 0.9055, 0.3338, 0.6496], ["N", 0.5838, 0.5818, 0.8309], ["O", 0.9989, 0.5441, 0.9646], ["O", 0.2078, 0.3617, 0.627], ["O", 0.8192, 0.8412, 0.6779], ["O", 0.5718, 0.8669, 0.6733], ["O", 0.5001, 0.5091, 0.6245], ["O", 0.5064, 0.1711, 0.7588], ["O", 0.4071, 0.6043, 0.8663], ["O", 0.6466, 0.8737, 0.8606], ["O", 0.9137, 0.1947, 0.817], ["Si", 0.3591, 0.499, 0.6402], ["O", 0.6969, 0.3942, 0.8358], ["Si", 0.7775, 0.8799, 0.939], ["Si", 0.0037, 0.1917, 0.6853], ["Si", 0.3574, 0.8603, 0.8823], ["O", 0.9279, 0.5218, 0.8929], ["O", 0.4349, 0.1482, 0.8376], ["O", 0.2912, 0.4381, 0.8182], ["O", 0.8558, 0.2795, 0.9144], ["Si", 0.8502, 0.6243, 0.7753], ["O", 0.8776, 0.8911, 0.8387], ["Si", 0.8793, 0.2063, 0.8505], ["N", 0.6439, 0.9599, 0.8043], ["O", 0.3026, 0.6418, 0.9643], ["O", 0.8126, 0.1892, 0.967], ["O", 0.4494, 0.8909, 0.7623]]}, "structure_after_r2scan": {"lattice_angstrom": [[9.228, 5.328, 0.0], [-9.228, 5.328, 0.0], [0.0, 0.0, 46.292]], "sites_fractional": [["Si", 0.0002, 0.4964, 0.5923], ["Si", 0.1676, 0.8296, 0.5905], ["Si", 0.0059, 0.0032, 0.5914], ["Si", 0.1761, 0.3381, 0.5911], ["Si", 0.3389, 0.6633, 0.5928], ["Si", 0.3316, 0.1655, 0.593], ["Si", 0.5054, 0.5033, 0.5891], ["Si", 0.6766, 0.8393, 0.5934], ["Si", 0.5004, 0.9981, 0.5947], ["Si", 0.6732, 0.3462, 0.593], ["Si", 0.8368, 0.6701, 0.5894], ["Si", 0.8382, 0.1719, 0.5922], ["C", 0.17, 0.6626, 0.5792], ["C", 0.3361, 0.0003, 0.5795], ["C", 0.1703, 0.1694, 0.578], ["C", 0.3381, 0.5022, 0.5764], ["C", 0.5047, 0.8345, 0.5804], ["C", 0.5011, 0.332, 0.579], ["C", 0.6709, 0.6719, 0.5775], ["C", 0.8386, 0.0049, 0.5789], ["C", 0.6675, 0.1702, 0.581], ["C", 0.8394, 0.5032, 0.5773], ["C", 0.0041, 0.8364, 0.5775], ["C", 0.0056, 0.3347, 0.5785], ["Si", 0.167, 0.665, 0.5379], ["Si", 0.3343, 0.0005, 0.5382], ["Si", 0.1673, 0.1672, 0.5375], ["Si", 0.3337, 0.5005, 0.5368], ["Si", 0.5008, 0.8333, 0.5386], ["Si", 0.4997, 0.332, 0.5379], ["Si", 0.6671, 0.6683, 0.5372], ["Si", 0.8342, 0.0009, 0.5379], ["Si", 0.666, 0.1672, 0.5387], ["Si", 0.8346, 0.5001, 0.5372], ["Si", 0.0007, 0.834, 0.5372], ["Si", 0.0012, 0.3336, 0.5377], ["C", 0.1667, 0.5, 0.5241], ["C", 0.3333, 0.8333, 0.5241], ["C", 0.1667, 1.0, 0.5241], ["C", 0.3333, 0.3333, 0.5241], ["C", 0.5, 0.6667, 0.5241], ["C", 0.5, 0.1667, 0.5241], ["C", 0.6667, 0.5, 0.5241], ["C", 0.8333, 0.8333, 0.5241], ["C", 0.6667, 1.0, 0.5241], ["C", 0.8333, 0.3333, 0.5241], ["C", 0.0, 0.6667, 0.5241], ["C", 0.0, 0.1667, 0.5241], ["Si", 0.1667, 0.5, 0.4832], ["Si", 0.3333, 0.8333, 0.4832], ["Si", 0.1667, 1.0, 0.4832], ["Si", 0.3333, 0.3333, 0.4832], ["Si", 0.5, 0.6667, 0.4832], ["Si", 0.5, 0.1667, 0.4832], ["Si", 0.6667, 0.5, 0.4832], ["Si", 0.8333, 0.8333, 0.4832], ["Si", 0.6667, 1.0, 0.4832], ["Si", 0.8333, 0.3333, 0.4832], ["Si", 0.0, 0.6667, 0.4832], ["Si", 0.0, 0.1667, 0.4832], ["C", 0.1667, 0.6667, 0.4696], ["C", 0.3333, 0.0, 0.4696], ["C", 0.1667, 0.1667, 0.4696], ["C", 0.3333, 0.5, 0.4696], ["C", 0.5, 0.8333, 0.4696], ["C", 0.5, 0.3333, 0.4696], ["C", 0.6667, 0.6667, 0.4696], ["C", 0.8333, 0.0, 0.4696], ["C", 0.6667, 0.1667, 0.4696], ["C", 0.8333, 0.5, 0.4696], ["C", 0.0, 0.8333, 0.4696], ["C", 0.0, 0.3333, 0.4696], ["Si", 0.1667, 0.6667, 0.4288], ["Si", 0.3333, 0.0, 0.4288], ["Si", 0.1667, 0.1667, 0.4288], ["Si", 0.3333, 0.5, 0.4288], ["Si", 0.5, 0.8333, 0.4288], ["Si", 0.5, 0.3333, 0.4288], ["Si", 0.6667, 0.6667, 0.4288], ["Si", 0.8333, 0.0, 0.4288], ["Si", 0.6667, 0.1667, 0.4288], ["Si", 0.8333, 0.5, 0.4288], ["Si", 0.0, 0.8333, 0.4288], ["Si", 0.0, 0.3333, 0.4288], ["C", 1.0, 0.5, 0.4153], ["C", 0.1667, 0.8333, 0.4153], ["C", 0.0, 0.0, 0.4153], ["C", 0.1667, 0.3333, 0.4153], ["C", 0.3333, 0.6667, 0.4153], ["C", 0.3333, 0.1667, 0.4153], ["C", 0.5, 0.5, 0.4153], ["C", 0.6667, 0.8333, 0.4153], ["C", 0.5, 1.0, 0.4153], ["C", 0.6667, 0.3333, 0.4153], ["C", 0.8333, 0.6667, 0.4153], ["C", 0.8333, 0.1667, 0.4153], ["Si", 1.0, 0.5, 0.3744], ["Si", 0.1667, 0.8333, 0.3744], ["Si", 0.0, 0.0, 0.3744], ["Si", 0.1667, 0.3333, 0.3744], ["Si", 0.3333, 0.6667, 0.3744], ["Si", 0.3333, 0.1667, 0.3744], ["Si", 0.5, 0.5, 0.3744], ["Si", 0.6667, 0.8333, 0.3744], ["Si", 0.5, 1.0, 0.3744], ["Si", 0.6667, 0.3333, 0.3744], ["Si", 0.8333, 0.6667, 0.3744], ["Si", 0.8333, 0.1667, 0.3744], ["C", 0.1667, 0.6667, 0.3608], ["C", 0.3333, 0.0, 0.3608], ["C", 0.1667, 0.1667, 0.3608], ["C", 0.3333, 0.5, 0.3608], ["C", 0.5, 0.8333, 0.3608], ["C", 0.5, 0.3333, 0.3608], ["C", 0.6667, 0.6667, 0.3608], ["C", 0.8333, 0.0, 0.3608], ["C", 0.6667, 0.1667, 0.3608], ["C", 0.8333, 0.5, 0.3608], ["C", 0.0, 0.8333, 0.3608], ["C", 0.0, 0.3333, 0.3608], ["H", 0.1667, 0.6667, 0.3377], ["H", 0.3333, 0.0, 0.3377], ["H", 0.1667, 0.1667, 0.3377], ["H", 0.3333, 0.5, 0.3377], ["H", 0.5, 0.8333, 0.3377], ["H", 0.5, 0.3333, 0.3377], ["H", 0.6667, 0.6667, 0.3377], ["H", 0.8333, 0.0, 0.3377], ["H", 0.6667, 0.1667, 0.3377], ["H", 0.8333, 0.5, 0.3377], ["H", 0.0, 0.8333, 0.3377], ["H", 0.0, 0.3333, 0.3377], ["Si", 0.9963, 0.5034, 0.9994], ["Si", 0.1615, 0.8318, 0.0019], ["Si", 0.9804, 0.987, 0.9952], ["Si", 0.1655, 0.3341, 0.9977], ["Si", 0.3235, 0.6583, 0.9988], ["Si", 0.3334, 0.1694, 0.9996], ["Si", 0.4955, 0.4932, 0.0012], ["Si", 0.6619, 0.8272, 0.9995], ["Si", 0.4973, 0.9979, 0.0046], ["Si", 0.6598, 0.3316, 0.0021], ["Si", 0.8302, 0.6636, 0.0006], ["Si", 0.8282, 0.1668, 0.0004], ["C", 0.164, 0.6656, 0.0142], ["C", 0.3297, 0.9993, 0.0132], ["C", 0.1566, 0.1605, 0.0096], ["C", 0.3302, 0.4975, 0.0135], ["C", 0.4935, 0.8265, 0.0121], ["C", 0.4969, 0.3321, 0.0168], ["C", 0.6631, 0.6625, 0.0133], ["C", 0.8264, 0.9981, 0.0128], ["C", 0.6635, 0.1662, 0.0146], ["C", 0.8291, 0.4968, 0.0139], ["C", 0.9945, 0.8331, 0.0138], ["C", 0.9986, 0.335, 0.0118], ["Si", 0.166, 0.6657, 0.0545], ["Si", 0.3331, 0.0005, 0.0547], ["Si", 0.1642, 0.1651, 0.0527], ["Si", 0.3325, 0.4992, 0.0541], ["Si", 0.4987, 0.832, 0.0542], ["Si", 0.4993, 0.3333, 0.0557], ["Si", 0.6663, 0.6656, 0.0542], ["Si", 0.833, 0.9996, 0.0537], ["Si", 0.6659, 0.1663, 0.0552], ["Si", 0.8326, 0.4995, 0.0545], ["Si", 0.9986, 0.8339, 0.0542], ["Si", 0.0005, 0.3342, 0.0536], ["C", 0.1667, 0.5, 0.0679], ["C", 0.3333, 0.8333, 0.0679], ["C", 0.1667, 1.0, 0.0679], ["C", 0.3333, 0.3333, 0.0679], ["C", 0.5, 0.6667, 0.0679], ["C", 0.5, 0.1667, 0.0679], ["C", 0.6667, 0.5, 0.0679], ["C", 0.8333, 0.8333, 0.0679], ["C", 0.6667, 1.0, 0.0679], ["C", 0.8333, 0.3333, 0.0679], ["C", 0.0, 0.6667, 0.0679], ["C", 0.0, 0.1667, 0.0679], ["Si", 0.1667, 0.5, 0.1088], ["Si", 0.3333, 0.8333, 0.1088], ["Si", 0.1667, 1.0, 0.1088], ["Si", 0.3333, 0.3333, 0.1088], ["Si", 0.5, 0.6667, 0.1088], ["Si", 0.5, 0.1667, 0.1088], ["Si", 0.6667, 0.5, 0.1088], ["Si", 0.8333, 0.8333, 0.1088], ["Si", 0.6667, 1.0, 0.1088], ["Si", 0.8333, 0.3333, 0.1088], ["Si", 0.0, 0.6667, 0.1088], ["Si", 0.0, 0.1667, 0.1088], ["C", 0.1667, 0.6667, 0.1224], ["C", 0.3333, 0.0, 0.1224], ["C", 0.1667, 0.1667, 0.1224], ["C", 0.3333, 0.5, 0.1224], ["C", 0.5, 0.8333, 0.1224], ["C", 0.5, 0.3333, 0.1224], ["C", 0.6667, 0.6667, 0.1224], ["C", 0.8333, 0.0, 0.1224], ["C", 0.6667, 0.1667, 0.1224], ["C", 0.8333, 0.5, 0.1224], ["C", 0.0, 0.8333, 0.1224], ["C", 0.0, 0.3333, 0.1224], ["Si", 0.1667, 0.6667, 0.1632], ["Si", 0.3333, 0.0, 0.1632], ["Si", 0.1667, 0.1667, 0.1632], ["Si", 0.3333, 0.5, 0.1632], ["Si", 0.5, 0.8333, 0.1632], ["Si", 0.5, 0.3333, 0.1632], ["Si", 0.6667, 0.6667, 0.1632], ["Si", 0.8333, 0.0, 0.1632], ["Si", 0.6667, 0.1667, 0.1632], ["Si", 0.8333, 0.5, 0.1632], ["Si", 0.0, 0.8333, 0.1632], ["Si", 0.0, 0.3333, 0.1632], ["C", 1.0, 0.5, 0.1767], ["C", 0.1667, 0.8333, 0.1767], ["C", 0.0, 0.0, 0.1767], ["C", 0.1667, 0.3333, 0.1767], ["C", 0.3333, 0.6667, 0.1767], ["C", 0.3333, 0.1667, 0.1767], ["C", 0.5, 0.5, 0.1767], ["C", 0.6667, 0.8333, 0.1767], ["C", 0.5, 1.0, 0.1767], ["C", 0.6667, 0.3333, 0.1767], ["C", 0.8333, 0.6667, 0.1767], ["C", 0.8333, 0.1667, 0.1767], ["Si", 1.0, 0.5, 0.2176], ["Si", 0.1667, 0.8333, 0.2176], ["Si", 0.0, 0.0, 0.2176], ["Si", 0.1667, 0.3333, 0.2176], ["Si", 0.3333, 0.6667, 0.2176], ["Si", 0.3333, 0.1667, 0.2176], ["Si", 0.5, 0.5, 0.2176], ["Si", 0.6667, 0.8333, 0.2176], ["Si", 0.5, 1.0, 0.2176], ["Si", 0.6667, 0.3333, 0.2176], ["Si", 0.8333, 0.6667, 0.2176], ["Si", 0.8333, 0.1667, 0.2176], ["C", 0.1667, 0.6667, 0.2312], ["C", 0.3333, 0.0, 0.2312], ["C", 0.1667, 0.1667, 0.2312], ["C", 0.3333, 0.5, 0.2312], ["C", 0.5, 0.8333, 0.2312], ["C", 0.5, 0.3333, 0.2312], ["C", 0.6667, 0.6667, 0.2312], ["C", 0.8333, 0.0, 0.2312], ["C", 0.6667, 0.1667, 0.2312], ["C", 0.8333, 0.5, 0.2312], ["C", 0.0, 0.8333, 0.2312], ["C", 0.0, 0.3333, 0.2312], ["H", 0.1667, 0.6667, 0.2543], ["H", 0.3333, 0.0, 0.2543], ["H", 0.1667, 0.1667, 0.2543], ["H", 0.3333, 0.5, 0.2543], ["H", 0.5, 0.8333, 0.2543], ["H", 0.5, 0.3333, 0.2543], ["H", 0.6667, 0.6667, 0.2543], ["H", 0.8333, 0.0, 0.2543], ["H", 0.6667, 0.1667, 0.2543], ["H", 0.8333, 0.5, 0.2543], ["H", 0.0, 0.8333, 0.2543], ["H", 0.0, 0.3333, 0.2543], ["Si", 0.6009, 0.9481, 0.8407], ["N", 0.9706, 0.6625, 0.6673], ["O", 0.5096, 0.3012, 0.6873], ["Si", 0.5167, 0.7948, 0.7857], ["Si", 0.4351, 0.5634, 0.8321], ["Si", 0.9751, 0.7956, 0.8334], ["O", 0.6558, 0.8079, 0.9651], ["O", 0.4013, 0.4789, 0.6729], ["O", 0.16, 0.2691, 0.7683], ["O", 0.447, 0.4161, 0.7726], ["Si", 0.9856, 0.3935, 0.8973], ["N", 0.6635, 0.7197, 0.912], ["O", 0.9983, 0.3474, 0.8644], ["O", 0.144, 0.921, 0.8313], ["O", 0.7497, 0.9936, 0.9253], ["O", 0.4339, 0.8858, 0.8507], ["O", 0.3132, 0.9523, 0.7921], ["Si", 0.688, 0.259, 0.7555], ["O", 0.0175, 0.3326, 0.6742], ["N", 0.6969, 0.1298, 0.8506], ["Si", 0.8015, 0.544, 0.6476], ["Si", 0.3872, 0.9699, 0.7611], ["O", 0.0223, 0.0094, 0.6266], ["Si", 0.8039, 0.0855, 0.7907], ["O", 0.6284, 0.3206, 0.9672], ["O", 0.5308, 0.073, 0.6838], ["Si", 0.4646, 0.293, 0.9591], ["Si", 0.8208, 0.9066, 0.8688], ["O", 0.7693, 0.1793, 0.7681], ["N", 0.7115, 0.5582, 0.6776], ["Si", 0.1601, 0.0757, 0.6489], ["O", 0.893, 0.0318, 0.771], ["O", 0.8305, 0.6694, 0.624], ["Si", 0.7154, 0.5288, 0.828], ["O", 0.4914, 0.9831, 0.6301], ["Si", 0.4678, 0.9278, 0.664], ["O", 0.912, 0.082, 0.8699], ["O", 0.4818, 0.4526, 0.9665], ["O", 0.0089, 0.1658, 0.721], ["O", 0.4376, 0.7816, 0.9028], ["O", 0.1902, 0.7232, 0.8782], ["Si", 0.5614, 0.5601, 0.7548], ["Si", 0.2524, 0.498, 0.9409], ["O", 0.2974, 0.812, 0.6708], ["O", 0.9307, 0.9505, 0.9606], ["O", 0.5758, 0.2502, 0.8841], ["O", 0.9681, 0.7917, 0.7154], ["Si", 0.8692, 0.7172, 0.6874], ["O", 0.0148, 0.7105, 0.7625], ["N", 0.8765, 0.6436, 0.8111], ["O", 0.4263, 0.6898, 0.8126], ["O", 0.1486, 0.8241, 0.9669], ["O", 0.8519, 0.6681, 0.9653], ["Si", 0.6015, 0.2197, 0.8511], ["Si", 0.2957, 0.3226, 0.7907], ["O", 0.5533, 0.7009, 0.7637], ["Si", 0.5348, 0.4664, 0.689], ["O", 0.0958, 0.003, 0.7513], ["O", 0.7056, 0.2865, 0.7212], ["O", 0.2575, 0.9057, 0.7369], ["Si", 0.6264, 0.2446, 0.6899], ["Si", 0.0282, 0.6739, 0.8885], ["O", 0.526, 0.5189, 0.7211], ["O", 0.9767, 0.4702, 0.6284], ["O", 0.1291, 0.469, 0.9171], ["Si", 0.733, 0.9022, 0.6626], ["O", 0.8389, 0.0668, 0.6743], ["Si", 0.4856, 0.14, 0.9097], ["O", 0.7071, 0.861, 0.6282], ["Si", 0.7495, 0.1357, 0.9341], ["Si", 0.2953, 0.0465, 0.8168], ["O", 0.4181, 0.2244, 0.9274], ["Si", 0.1444, 0.7971, 0.6591], ["Si", 0.0411, 0.1198, 0.7525], ["O", 0.0274, 0.7377, 0.9198], ["O", 0.3459, 0.6364, 0.6284], ["O", 0.587, 0.1094, 0.9312], ["O", 0.733, 0.6188, 0.7589], ["O", 0.8472, 0.1917, 0.6273], ["O", 0.7758, 0.4183, 0.7718], ["O", 0.1589, 0.951, 0.6688], ["N", 0.812, 0.822, 0.9014], ["O", 0.1816, 0.3548, 0.9623], ["O", 0.6929, 0.3968, 0.6271], ["Si", 0.4876, 0.6591, 0.8982], ["O", 0.2756, 0.1731, 0.8033], ["O", 0.3068, 0.1544, 0.6286], ["Si", 0.0045, 0.6879, 0.9525], ["O", 0.9503, 0.7127, 0.8639], ["O", 0.3638, 0.985, 0.8971], ["O", 0.1344, 0.1715, 0.6724], ["O", 0.3907, 0.5313, 0.9216], ["O", 0.1618, 0.8101, 0.6247], ["O", 0.7709, 0.3207, 0.6686], ["Si", 0.0855, 0.853, 0.7412], ["Si", 0.9038, 0.3255, 0.6501], ["N", 0.5882, 0.5619, 0.8277], ["O", 0.9991, 0.5382, 0.9642], ["O", 0.2077, 0.3593, 0.6265], ["O", 0.8154, 0.8296, 0.6782], ["O", 0.5685, 0.8575, 0.6723], ["O", 0.4987, 0.5069, 0.6241], ["O", 0.513, 0.1422, 0.7589], ["O", 0.4202, 0.5854, 0.8667], ["O", 0.6543, 0.8586, 0.8608], ["O", 0.9137, 0.1856, 0.8163], ["Si", 0.3581, 0.4956, 0.6402], ["O", 0.7038, 0.3777, 0.8363], ["Si", 0.7731, 0.8639, 0.9374], ["Si", 0.0005, 0.1803, 0.6865], ["Si", 0.3584, 0.843, 0.8824], ["O", 0.9271, 0.5038, 0.8928], ["O", 0.4428, 0.1306, 0.836], ["O", 0.2965, 0.417, 0.8182], ["O", 0.8555, 0.2592, 0.9128], ["Si", 0.8547, 0.5968, 0.7749], ["O", 0.8815, 0.8736, 0.8391], ["Si", 0.884, 0.1927, 0.8505], ["N", 0.6465, 0.9438, 0.8048], ["O", 0.302, 0.6349, 0.9637], ["O", 0.8151, 0.181, 0.9662], ["O", 0.4486, 0.8595, 0.7626]]}, "definitions": "The barrier for holes is the channel's valence edge less the insulator's, and that for electrons is the insulator's conduction edge less the channel's. By our own rule, the glass's valence edge passes over one filled level for every 20 anions, which in oxides usually puts it 0.2 to 0.7 eV under the highest, and with nitrogen can put it further. Its conduction edge passes over up to as many empty levels that are spread over fewer than ten atoms.", "run_times": ["r²SCAN and HSE06 on the channel's crystal (8 atoms): 8 s on 16 vCPUs (Intel Xeon).", "melt, quench and vibrations of the glass with PET-MAD, 6 runs (119 atoms): 1,652 to 2,579 s each on 4 vCPUs (AMD EPYC).", "r²SCAN relaxation of the glass in the DFT code, 6 runs (119 atoms): 101 to 241 s each on 16 vCPUs (AMD EPYC, Intel Xeon).", "levels of the glass in the DFT code, once with HSE06 and twice with dielectric-dependent PBE0, 6 runs (119 atoms): 208 to 285 s each on 16 vCPUs (AMD EPYC).", "melt and quench of the insulator on the channel with PET-MAD, 10 runs (290 atoms): 1,496 to 2,733 s each on 16 vCPUs (AMD EPYC).", "r²SCAN relaxation of the stack in the DFT code, 10 runs (386 atoms): 144 to 553 s each on 16 vCPUs (AMD EPYC, Intel Xeon)."]}